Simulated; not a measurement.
{"formula": "C4H6O3", "space_group": "P2_1/c", "property": "spin–orbit splittings at the band edges", "method": {"name": "r²SCAN with spin–orbit coupling", "program": "dft", "known_error": "In our tests on 11 semiconductors with no atom heavier than tellurium, r²SCAN's split-off energies were typically 5% under the measured ones (in Carrier and Wei, arXiv:cond-mat/0403409), while its gaps are usually too narrow, and its spin splittings have had only one test against measurement (Sakano et al., arXiv:1205.3005)."}, "notes": ["The bands, and so the gap, were made self-consistent with spin–orbit coupling, with no atom moved.", "The crystal has an inversion, which with time reversal keeps every level twofold, so no band's spins are split.", "Coordinates of k are in the reciprocal axes of the conventional cell.", "The remaining notes are on the crystal's structure and ground state.", "In a crystal of molecules, the gap in r²SCAN+rVV10 was typically 35 to 45% narrower than by G₀W₀ in our tests."], "caution": "The crystal's structure or ground state is in some doubt; see the notes after the results.", "structure": {"cell": {"a": 5.952, "b": 11.22, "c": 7.704, "beta": 126.14}, "sites": [["C", "4e", 0.0758, 0.2123, 0.3257], ["C", "4e", 0.1178, 0.0938, 0.2585], ["C", "4e", 0.2312, 0.7367, 0.3094], ["C", "4e", 0.291, 0.5274, 0.2664], ["H", "4e", 0.0574, 0.0952, 0.0942], ["H", "4e", 0.1625, 0.2101, 0.4962], ["H", "4e", 0.1819, 0.2176, 0.8015], ["H", "4e", 0.2873, 0.6838, 0.7621], ["H", "4e", 0.3297, 0.0608, 0.3643], ["H", "4e", 0.3203, 0.7424, 0.4801], ["O", "4e", 0.0511, 0.5022, 0.2349], ["O", "4e", 0.3741, 0.6397, 0.2852], ["O", "4e", 0.432, 0.0532, 0.7724]], "relaxed_in": "r²SCAN+rVV10", "starting_structure": "a measured one from the Crystallography Open Database"}, "values": {"r²SCAN_gap_without_the_coupling_eV": 6.53, "r²SCAN_gap_with_the_coupling_eV": 6.53, "valence_top_at": "near k = (0.5, 0, −0.25)", "conduction_bottom_at": "Γ", "valence_spin_splitting_meV": 0, "valence_spin_splitting_coefficient_α_eV_Å": 0, "conduction_spin_splitting_meV": 0, "conduction_spin_splitting_coefficient_α_eV_Å": 0}, "ground_state": {"method": "r²SCAN+rVV10", "program": "dft", "energy_above_hull_meV_per_atom": 209, "magnetic_order": "none"}, "notes_on_the_results": {"notes": ["Without the coupling, neither edge is a threefold level that lies clear of the other bands, so no split-off energy is given.", "The remaining notes are on the crystal's structure and ground state.", "Its volume ends 8% smaller than in the measured structure from which it began. The calculation leaves out thermal and zero-point expansion.", "Learned potentials relaxed some other structures of this formula and put them higher, and DFT didn't calculate them, so one may still be lower."]}, "run_times": {"this_property": ["r²SCAN single point, 2 runs (52 atoms): 15 s (20 k-points) and 23 s (108 k-points) on 4 vCPUs.", "r²SCAN single point with band energies, 3 runs (52 atoms, 20 k-points): from 19 s (bands at 27 k-points) to 86 s (bands at 81 k-points) on 4 vCPUs, summing to 2.2 min.", "r²SCAN+SOC single point with band energies (52 atoms, 20 k-points, with a search for the band edges over many further k-points): 23 s on 16 vCPUs (Intel Xeon).", "Together these used 17 vCPU-minutes."]}}